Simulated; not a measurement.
{"formula": "HgNp2I6", "space_group": "P-31m", "property": "Bader charges", "method": {"name": "r²SCAN+rVV10, with Bader's analysis of the density", "program": "our DFT code", "known_error": "In our tests on over 100 crystals, our DFT code's and VASP's mean charges of an element differed by 0.01 e in the median, and by about 0.3 e at most, in perchlorates, where our DFT code's match a calculation with all the electrons."}, "notes": ["A Bader charge is not an oxidation state: in a salt it's usually smaller, and in an alloy it also counts how the atoms share the space.", "Our own script averages the atoms' charges, and gives any maximum of the density on a bond between two like atoms of a non-metal or metalloid to those atoms.", "The values leave out spin–orbit coupling.", "The remaining notes are on the crystal's structure and ground state.", "A partly filled 5f shell has several states in r²SCAN, and a calculation can end in one that is up to 0.1 eV per atom above the lowest, with another gap and another ranking of the magnetic orders.", "The ground state's moments on neptunium are the spins alone, without the orbital moments that spin–orbit coupling brings. The real moments on neptunium, and their order, may be quite different, or they may vanish.", "r²SCAN puts the filled 5f levels of neptunium too high and the empty ones too low, so the real gap may be much wider than r²SCAN's, as it was by 1.5 to 2 eV in our tests of three dioxides.", "r²SCAN+rVV10 can choose the wrong magnetic order, or give one to a crystal that really has none."], "caution": "The crystal's structure or ground state is in some doubt; see the notes after the results.", "structure": {"cell": {"a": 8.052, "c": 7.601}, "sites": [["Hg", "1a", 0, 0, 0], ["Np", "2d", "1/3", "2/3", 0.5], ["I", "6k", 0.373, 0, 0.2611]], "relaxed_in": "r²SCAN+rVV10", "starting_structure": "a calculated one from the Alexandria database"}, "values": {"mean_charges_e": {"Hg": -0.03, "Np": 1.82, "I": -0.6}, "mean_basin_volumes_Å3": {"Hg": 42.4, "Np": 23.7, "I": 53.5}}, "ground_state": {"method": "r²SCAN+rVV10", "program": "our DFT code", "energy_above_hull_meV_per_atom": 106, "magnetic_order": "antiferromagnetic"}, "notes_on_the_results": {"notes": ["The basins leave out 4% of the cell, where the density is under 0.001 electrons per bohr³.", "The remaining notes are on the crystal's structure and ground state.", "The crystal's relaxation moved far from the starting structure.", "The crystal's strongest bonds, judged by their lengths, formed layers before its relaxation, and now form a three-dimensional network."]}, "run_times": {"this_property": ["Our DFT code, r²SCAN+rVV10 single point with Bader charges (9 atoms, 5×5×5 k-mesh, spin-polarised): 50 s on 16 vCPUs (Intel Xeon)."]}}